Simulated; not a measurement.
{"formula": "Ti5CN4", "space_group": "Immm", "property": "surface energy and work function", "of": {"face": "(0 1 0)", "termination": "Ti5CN4, with Ti5CN4 at 2.13 Å beneath it as cut"}, "method": {"name": "r²SCAN on a slab", "program": "dft", "known_error": "In our r²SCAN tests, work functions were 0.2 eV too low on average and up to 0.7 (37 faces of 16 crystals), and five elements' mean surface energies within 21% of measurement; compounds' are untested."}, "notes": ["The surface stress is rough: in our test on one face of a metal, it went from 0.8 to 1.9 N/m with the mesh and the thickness.", "The cut breaks 44.3 Ti–Ti (3.00 to 3.01 Å), 17.7 Ti–N (2.13 Å) and 4.4 Ti–C (2.13 Å) bonds per nm², for the two new faces together.", "The slab is bare and stoichiometric. A learned potential (PET-OMat) chose its cut and starting positions, from which r²SCAN relaxed it. A reconstruction may have been missed, and no other thickness was tried."], "values": {"surface_energy_J_per_m2": 1.55, "work_function_eV": 2.97, "tensile_surface_stress_averaged_over_directions_N_per_m": 4.2, "outer_atoms_move_out_from_slab_middle_A": {"Ti": -0.11, "C": 0.07, "N": 0.03}}, "structure": {"cell": {"a": 3.005, "b": 4.25, "c": 15.032}, "sites": [["Ti", "2a", 0, 0, 0], ["Ti", "4i", 0, 0, 0.1999], ["Ti", "4i", 0, 0, 0.4009], ["C", "2d", 0.5, 0, 0.5], ["N", "4j", 0.5, 0, 0.1008], ["N", "4j", 0.5, 0, 0.2987]], "relaxed_in": "r²SCAN", "starting_structure": "a calculated one from the Alexandria database", "slab": {"atoms": 50, "thickness_A": 10.6, "surface_cell": {"a": 3.01, "b": 15.03, "gamma": 90.0}}}, "ground_state": {"method": "r²SCAN", "program": "dft", "energy_above_hull_meV_per_atom": 7, "magnetic_order": "none"}, "run_times": {"this_property": ["The learned potential PET-OMat, first guess at the structure, which DFT may not use (10 atoms): 9 s on 4 vCPUs (Intel Xeon).", "The learned potential PET-OMat, screening and relaxations of candidate slabs, 3 runs (at most 112 atoms): from 35 s (1 face) to 2.5 min (14 faces) on 16 vCPUs (AMD EPYC), summing to 3.8 min.", "r²SCAN relaxation in a fixed cell, 4 runs (cell with vacuum): from 28 s (50 atoms, 36 k-points, 6 steps) to 71 s (60 atoms, 30 k-points, 5 steps) on 16 vCPUs (AMD EPYC), summing to 3.0 min.", "r²SCAN single point, 8 runs: from 27 s (10 atoms, 2,016 k-points) to 67 s (60 atoms, 63 k-points, cell with vacuum) on 16 vCPUs (AMD EPYC), summing to 5.8 min.", "Together these used 3.4 vCPU-hours.", "These runs were for 4 cuts of its faces together."]}}